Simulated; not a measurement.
{"what": "The passage of one Cs atom through monolayer 1H-MoSe₂ with one Mo vacancy.", "series": ["Metals through monolayer 1H-MoSe₂ with one Mo vacancy (the metal changes)", "Cs through openings in monolayer 1H-MoSe₂ (the opening changes)", "Cs through sheets with one metal vacancy (the sheet changes)"], "method": "Plane-wave PAW DFT in our DFT code, with a smooth cutoff about 450 eV, Gaussian smearing of 0.01 eV, a dipole correction and a search for lower electronic states at each minimum and top. Structures, and every value that names no other method, are from r²SCAN+rVV10 on Γ alone, at its own lattice constant. The values of HSE06+rVV10, rev-vdW-DF2, RPBE are single points at those structures, and not their own minima or saddles. HSE06's rVV10 has our DFT code's own fitted damping. RPBE has no dispersion. Each value under energies includes the change that r²SCAN+rVV10 gave on a Γ-centred 3×3 k-mesh. The periodic cell is neutral, with one guest, and the sheet free-standing, with no substrate, metal film or field. Energies are static, with no zero-point or thermal terms, and with collinear spin and no spin–orbit coupling.", "search": "The learned potential PET-MAD-S 1.6 proposed the structures: it dropped the atom on up to ten spots of each face (or of one, where they're alike) and put it at 16 random places in the sheet, all within 2.5 Å of the defect's middle, and relaxed 4 ways through, of which 1 had its minima relaxed in DFT. The minima and tops given here were then relaxed in r²SCAN+rVV10, with every atom free and the cell fixed, the tops by a climbing elastic band. The atom was also dropped into the widest channel in r²SCAN+rVV10 itself. The path is the lowest over all those hops, which may be joined through copies by symmetry. Hops that looked far lower than the highest weren't climbed. No path was tried on which the atom stays behind in place of one of the sheet's, so a lower route may exist. The landings and the path were chosen on the coarser k-mesh. In choosing the deepest minimum, one more within 0.15 eV of the lowest was also compared on the finer one.", "lab_check": "The barriers are unchecked, as we found no measured one for a metal's passage through a known opening. Against related measurements, mostly on supported sheets or bulk crystals, r²SCAN+rVV10 missed two of our marks. Taking a top under the free atom's energy plus 0.3 eV as passable, it gave 4 of 5 reported outcomes (3 of them inferred with DFT's help), but not the only one that was blocked, Au at bilayer silica. For K on graphene it gave a binding 46% (0.46 eV) stronger, and a height just over 7% lower, than those on graphite, against marks of 25% and 7%. It met our marks on 6 bond lengths in graphene's holes (1.2% off on average; 4 are EXAFS fits of N-doped carbon powders) and on adatoms' sites and magnetism (5 of 6 right, but not Co's site).", "known_errors": "The search can miss a lower path or minimum. A second one, with other random starts and twice the effort, moved 5 of 58 random cases' barriers by over 0.1 eV: one down by 0.4 eV (53%), and four up by 8 to 14%. Another learned potential led DFT to a barrier over 0.1 eV lower in 2 of 27 (by 4 to 5%), and to such a deeper minimum in 1 of 28 (by 7% of its binding). Cells about twice as large moved 10 barriers by 0.05 eV on average (1.5% of their mean, but 45% of the smallest), and their binding energies by up to 7%, though the cases that depend most on the k-mesh weren't among them. In 4 cases VASP, on the same structures, differed by up to 0.02 eV in the barrier (at most 8%) and up to 0.13 eV in the binding energy (29% of that one).", "definitions": "A minimum counts if the guest has pulled none of the sheet's atoms from its place and lies within 3.3 Å of the defect's axis, or else only where no other was found. A landing is the lowest such one that an atom dropped from that side relaxed into, which can lie within the sheet, or at which the proposed paths stopped at over 2.2 Å from the middle on that side, if the way from there has the same top. A barrier is the path's top over that landing, so it leaves out the energy to get away again afterwards. The binding energy is the free atom's and the empty sheet's, less that of the deepest minimum that counts, which needn't lie on the path. A height is over the sheet's middle plane, as that lies about the atom. The solid metal is bcc Cs.", "empty_sheet": {"cell": "Mo26Se54", "unstrained_lattice_constant_A": 3.304, "faces_are_alike": true, "widest_straight_channel_radius_to_the_nuclei_A": 1.9, "cell_moment_muB": {"r²SCAN+rVV10": 4.0, "HSE06+rVV10": 4.0, "rev-vdW-DF2": 4.0, "RPBE": 4.0}, "highest_filled_and_lowest_empty_level_from_the_upper_vacuum_eV": {"r²SCAN+rVV10": [-5.33, -4.96], "HSE06+rVV10": [-5.62, -4.79]}, "about": "This is the lowest form that was found from starts near the plain cut. One whose atoms have hopped to other sites could be lower.", "largest_move_as_the_opening_relaxed_A": 0.11}, "free_atom_moment_muB": {"r²SCAN+rVV10": 1.0, "HSE06+rVV10": 1.0, "rev-vdW-DF2": 1.0, "RPBE": 1.0}, "outcome": "In r²SCAN+rVV10 the cell's moment is 5 μB at the upper landing and 1 at the top, so the barrier assumes that the spin changes freely on the way.", "energies": {"barrier_from_above_eV": {"r²SCAN+rVV10": 4.8, "HSE06+rVV10": 4.28, "rev-vdW-DF2": 4.45, "RPBE": 5.07}, "binding_energy_eV": {"r²SCAN+rVV10": 3.24, "HSE06+rVV10": 3.32, "rev-vdW-DF2": 2.81, "RPBE": 2.39}, "top_over_the_free_atom_eV": {"r²SCAN+rVV10": 1.55, "HSE06+rVV10": 0.95, "rev-vdW-DF2": 1.64, "RPBE": 2.68}, "deepest_minimum_over_the_solid_metal_eV": {"r²SCAN+rVV10": -2.47}, "top_over_the_solid_metal_eV": {"r²SCAN+rVV10": 2.33}, "deepest_minimum_over_an_adatom_on_the_perfect_sheet_eV": {"r²SCAN+rVV10": -1.41, "HSE06+rVV10": -1.51, "rev-vdW-DF2": -1.34, "RPBE": -1.39}, "top_over_an_adatom_on_the_perfect_sheet_eV": {"r²SCAN+rVV10": 3.38, "HSE06+rVV10": 2.77, "rev-vdW-DF2": 3.12, "RPBE": 3.68}}, "agreement": {"barrier_from_above": "The 4 functionals span 0.79 eV (16% of r²SCAN+rVV10's value), and agree on the sign.", "binding_energy": "The 4 functionals span 0.93 eV (29% of r²SCAN+rVV10's value), and agree on the sign.", "top_over_the_free_atom": "The 4 functionals span 1.73 eV (112% of r²SCAN+rVV10's value), and agree on the sign."}, "rates": {"about": "log₁₀ of the passages a second of an atom at the upper landing, by Arrhenius's law with an assumed, and not calculated, attempt frequency of 10¹³ per second. It leaves out getting away on the far side, and the atom's leaving by easier ways.", "at_100_C": {"r²SCAN+rVV10": -51.8, "HSE06+rVV10": -44.8, "rev-vdW-DF2": -47.1, "RPBE": -55.5, "spread_in_decades": 10.7}, "at_400_C": {"r²SCAN+rVV10": -22.9, "HSE06+rVV10": -19.0, "rev-vdW-DF2": -20.3, "RPBE": -25.0, "spread_in_decades": 5.9}}, "landing_from_above": {"height_A": 4.51, "nearest_neighbours_A": {"Se": [3.49, 3.49, 3.5]}, "guest_hirshfeld_moment_muB": 0.02, "guest_bader_charge_e": 0.89, "largest_move_of_a_sheet_atom_A": 0.09, "cell_moment_muB": {"r²SCAN+rVV10": 5.0, "HSE06+rVV10": 5.0, "rev-vdW-DF2": 5.0, "RPBE": 5.0}, "highest_filled_and_lowest_empty_level_from_the_upper_vacuum_eV": {"r²SCAN+rVV10": [-4.2, -3.78], "HSE06+rVV10": [-4.49, -3.62]}}, "top_of_the_path": {"height_A": 0.0, "nearest_neighbours_A": {"Se": [3.0, 3.0, 3.0, 3.0, 3.0, 3.0], "Mo": [3.53, 3.53, 3.53, 3.53, 3.53, 3.53]}, "guest_hirshfeld_moment_muB": 0.03, "guest_bader_charge_e": 0.61, "largest_move_of_a_sheet_atom_A": 0.64, "cell_moment_muB": {"r²SCAN+rVV10": 1.0, "HSE06+rVV10": 1.0, "rev-vdW-DF2": 1.0, "RPBE": 1.0}, "highest_filled_and_lowest_empty_level_from_the_upper_vacuum_eV": {"r²SCAN+rVV10": [-5.32, -5.14], "HSE06+rVV10": [-5.62, -5.11]}, "energy_of_bending_the_sheet_alone_eV": 2.28}, "path": {"about": "From above to below, in r²SCAN+rVV10, without the finer mesh. Energies count from the landing from above, and the images' include the smearing's entropy.", "steps": [{"minimum_eV": 0.0, "height_A": 4.51, "nearest_neighbours_A": {"Se": [3.49, 3.49, 3.5]}}, {"hop": "climbed", "top_eV": 4.74, "images_height_A": [4.51, 3.82, 2.3, 0.94, 0.0, -0.98, -1.96, -3.63, -4.51], "images_eV": [0.0, 0.86, 3.88, 4.33, 4.74, 4.31, 4.14, 1.22, 0.01], "images_cell_moment_muB": [5.0, 1.0, 1.0, 1.0, 1.0, 1.0, 1.0, 1.0, 3.0]}, {"minimum_eV": 0.0, "height_A": -4.51, "nearest_neighbours_A": {"Se": [3.49, 3.49, 3.5]}}], "crosses_this_far_from_the_axis_A": 0.0}, "structures": {"about": "Cartesian positions in Å, from r²SCAN+rVV10, of the guest and of 24 of the sheet's atoms about its way.", "cell": [[14.866, 8.583, 0.0], [-14.866, 8.583, 0.0], [0.0, 0.0, 17.0]], "empty": ["Mo 3.31 0.01 0.00", "Se 4.94 -0.96 1.66", "Se 4.94 -0.96 -1.66", "Se -3.25 1.88 1.64", "Se -3.25 1.88 -1.64", "Se 1.57 -0.91 1.59", "Se 1.57 -0.91 -1.59", "Mo -1.61 2.92 0.00", "Se 0.03 1.91 1.59", "Se 0.03 1.91 -1.59", "Mo 1.69 2.92 0.00", "Se 3.31 1.91 1.66", "Se 3.31 1.91 -1.66", "Mo -1.68 -2.93 0.00", "Se 0.00 -3.82 1.66", "Se 0.00 -3.82 -1.66", "Mo 1.65 -2.88 0.00", "Se 3.30 -3.80 1.66", "Se 3.30 -3.80 -1.66", "Se -4.98 -0.98 1.67", "Se -4.98 -0.98 -1.67", "Mo -3.33 -0.07 0.00", "Se -1.64 -0.98 1.59", "Se -1.64 -0.98 -1.59"], "landing_from_above": ["Cs -0.01 0.01 4.51", "Mo 3.37 -0.02 0.00", "Se 4.98 -0.97 1.67", "Se 4.98 -0.97 -1.67", "Se -3.29 1.90 1.65", "Se -3.29 1.90 -1.65", "Se 1.65 -0.95 1.58", "Se 1.63 -0.94 -1.57", "Mo -1.67 2.93 0.00", "Se 0.00 1.90 1.58", "Se 0.00 1.88 -1.57", "Mo 1.67 2.93 0.00", "Se 3.29 1.90 1.65", "Se 3.29 1.90 -1.65", "Mo -1.70 -2.91 0.00", "Se 0.00 -3.80 1.65", "Se 0.00 -3.80 -1.65", "Mo 1.70 -2.91 0.00", "Se 3.33 -3.83 1.67", "Se 3.33 -3.82 -1.67", "Se -4.98 -0.97 1.67", "Se -4.98 -0.97 -1.67", "Mo -3.37 -0.02 0.00", "Se -1.65 -0.95 1.58", "Se -1.63 -0.94 -1.57"], "top_of_the_path": ["Cs 0.00 0.00 0.00", "Mo 3.53 -0.13 0.00", "Se 5.14 -1.04 1.69", "Se 5.14 -1.04 -1.69", "Se -3.22 1.86 1.60", "Se -3.22 1.86 -1.62", "Se 2.10 -1.21 1.76", "Se 2.10 -1.21 -1.76", "Mo -1.65 3.12 -0.01", "Se 0.00 2.43 1.75", "Se 0.00 2.43 -1.77", "Mo 1.65 3.12 -0.01", "Se 3.22 1.86 1.61", "Se 3.22 1.86 -1.61", "Mo -1.87 -2.99 0.01", "Se 0.00 -3.72 1.62", "Se 0.00 -3.72 -1.60", "Mo 1.87 -2.99 0.01", "Se 3.47 -3.94 1.69", "Se 3.46 -3.93 -1.68", "Se -5.14 -1.04 1.69", "Se -5.14 -1.04 -1.69", "Mo -3.53 -0.13 0.00", "Se -2.10 -1.21 1.76", "Se -2.10 -1.21 -1.76"]}, "run_times": ["relaxation with r²SCAN+rVV10 in our DFT code (3 atoms): 7 s on 8 vCPUs (AMD EPYC).", "starting structures, relaxed by the learned potential PET-MAD-S 1.6 (80 atoms): 45 s on 4 vCPUs (AMD EPYC).", "r²SCAN+rVV10 relaxations in our DFT code, with searches for lower electronic states, 27 runs (80 to 81 atoms): 198 to 2,020 s each on 16 vCPUs (AMD EPYC, Intel Xeon).", "a search for resting places and paths, by the learned potential PET-MAD-S 1.6 (81 atoms): 616 s on 8 vCPUs (AMD EPYC).", "r²SCAN+rVV10 climbing elastic band in our DFT code, with a search for lower electronic states at its top (81 atoms): 3,133 s on 16 vCPUs (AMD EPYC).", "single points in our DFT code, with searches for lower electronic states, by r²SCAN+rVV10, rev-vdW-DF2, RPBE, 5 runs (1 to 81 atoms): 65 to 2,828 s each on 16 vCPUs (AMD EPYC, Intel Xeon, Intel Xeon 6975P-C).", "HSE06+rVV10 single point in our DFT code, started from r²SCAN+rVV10's, with searches for lower electronic states, 2 runs (81 atoms): 93 to 96 s each on one H100.", "single points in our DFT code, with searches for lower electronic states, by r²SCAN+rVV10 (80 atoms): 293 s on 16 vCPUs (AMD EPYC 9755).", "HSE06+rVV10 single point in our DFT code, started from r²SCAN+rVV10's, with searches for lower electronic states, 2 runs (1 to 80 atoms): 26 to 81 s each on one H200.", "r²SCAN+rVV10 relaxation of the solid metal in our DFT code (1 atoms): 25 s on 8 vCPUs (Intel Xeon)."]}